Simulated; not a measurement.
{"formula": "Na4EuSi2Se6", "space_group": "C2", "property": "Mössbauer parameters", "of": {"nucleus": "151Eu"}, "method": {"name": "r²SCAN+rVV10", "program": "dft", "known_error": "In our tests its isomer shifts missed 26 measured ones by 1.3 mm/s on average, of a range of 14."}, "notes": ["The parameters are for atoms at rest. Velocities are for the γ ray of 21.54 keV. The coupling is eQVzz, for the ground level's tabulated quadrupole moment Q of +903 mb (Stone, IAEA, INDC(NDS)-0833, 2021).", "The isomer shift is against EuF₃, from the density at the nucleus by a straight line that is fitted to the measured shifts of 26 sites. It spreads the shifts of Eu(II) about half as widely again as they are measured. For Eu(III) it has held only in oxides and a fluoride. Beside Cl and Br, r²SCAN left that ion partly divalent, and its shift 4 mm/s too low. We haven't compared this nucleus's calculated couplings with measured ones.", "Spin–orbit coupling is left out, which can move the gradients at and beside Eu. In our tests it moved some heavy elements' by next to nothing, and Bi's in Bi₂Se₃ by over half.", "The gradients are those of the magnetic state, whose order, uneven filling of the orbitals or slight distortion can give a site a gradient or an asymmetry that the structure's symmetry forbids.", "The remaining notes are on the crystal's structure and ground state.", "r²SCAN can make the volume of a compound of divalent Eu 5% too small.", "r²SCAN puts europium's filled 4f states too high, so the real gap may be much wider than r²SCAN's.", "r²SCAN+rVV10 can choose the wrong magnetic order, or give one to a crystal that really has none."], "caution": "The crystal's structure or ground state is in some doubt; see the notes after the results.", "values": {"sites": {"Eu": {"isomer_shift_mm_per_s": -12.1, "quadrupole_coupling_mm_per_s": -3.71, "Vzz_1e21_V_per_m2": -2.95, "asymmetry": 0.08, "Vzz_axis": "at 50° to its shortest bond (to Se)"}}}, "structure": {"cell": {"a": 7.035, "b": 12.141, "c": 7.861, "beta": 107.37}, "sites": [["Na", "2a", 0, 0, 0], ["Na", "2a", 0, 0.3259, 0], ["Na", "2a", 0, 0.674, 0], ["Na", "2b", 0, 0.1662, 0.5], ["Eu", "2b", 0, 0.8343, 0.5], ["Si", "4c", 0.0503, 0.5001, 0.6552], ["Se", "4c", 0.2271, 0.501, 0.2518], ["Se", "4c", 0.2381, 0.655, 0.7478], ["Se", "4c", 0.2357, 0.3444, 0.7473]], "relaxed_in": "r²SCAN+rVV10", "starting_structure": "a calculated one from the Alexandria database"}, "ground_state": {"method": "r²SCAN+rVV10", "program": "dft", "energy_above_hull_meV_per_atom": 0, "magnetic_order": "ferromagnetic", "kind_of_order_is_decided_in_this_method": false}, "notes_on_the_results": {"notes": ["No hyperfine field is given, since in our tests at Eu and Gd its contact part was 3 to 8 times the whole measured field.", "The remaining notes are on the crystal's structure and ground state.", "The magnetic order is undecided, since the lowest states are too close to rank with confidence. The spins lie 7.0 Å or more apart and hardly couple, so they would be paramagnetic at all but the lowest temperatures."]}, "run_times": {"this_property": ["r²SCAN+rVV10 single point with electric field gradients (13 atoms, 162 k-points, spin-polarised): 1.8 min on 16 vCPUs (Intel Xeon)."]}}